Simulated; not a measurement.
{"formula": "Sr2CaBi2", "space_group": "P-3m1", "property": "electric field gradients and quadrupole couplings", "method": {"name": "r²SCAN+rVV10", "program": "dft", "known_error": "In our tests on 74 crystals, 83 quadrupole couplings of various elements lay typically 10% from the measured ones, and within 25% four times in five, though small ones can be far off."}, "notes": ["The gradients are for atoms at rest. Vzz is the tensor's principal value of largest size. A coupling is the size of eQVzz/h, for the isotope's tabulated quadrupole moment Q (Stone, IAEA, INDC(NDS)-0833, 2021, and for Bi arXiv:2503.19488). The gradients are calculated with harder PAW data than usual, which can change the gradients at elements other than Bi by about a tenth.", "Spin–orbit coupling is left out, which can move the gradients at and beside Bi. In our tests it moved some heavy elements' by next to nothing, and Bi's in Bi₂Se₃ by over half.", "The remaining notes are on the crystal's structure and ground state.", "The ground state's two gaps alone don't show whether spin–orbit coupling has inverted the bands.", "Without spin–orbit coupling, the gap in r²SCAN+rVV10 of a compound of Pb, Bi or Po can be far wider than the real one, as it is in PbTe and Bi₂Te₃.", "With spin–orbit coupling a gap in r²SCAN+rVV10 is usually too narrow, unless the bands are inverted, so it needn't be nearer the real one than the gap without."], "structure": {"cell": {"a": 5.554, "c": 7.14}, "sites": [["Sr", "2d", "1/3", "2/3", 0.3107], ["Ca", "1a", 0, 0, 0], ["Bi", "2d", "1/3", "2/3", 0.7955]], "relaxed_in": "r²SCAN+rVV10", "starting_structure": "a guess, made by putting other elements into another crystal's structure, and relaxing or resizing it with learned potentials"}, "values": {"sites": {"Sr": {"Vzz_1e21_V_per_m2": -0.129, "asymmetry": 0.0, "isotope": "87Sr", "quadrupole_coupling_size_MHz": 0.954, "highest_NQR_line_MHz": 0.159}, "Ca": {"Vzz_1e21_V_per_m2": 1.23, "asymmetry": 0.0, "isotope": "43Ca", "quadrupole_coupling_size_MHz": 1.21, "highest_NQR_line_MHz": 0.259}, "Bi": {"Vzz_1e21_V_per_m2": -5.05, "asymmetry": 0.0, "Vzz_axis": "along c (towards a neighbouring Sr)", "isotope": "209Bi", "quadrupole_coupling_size_MHz": 51.5, "highest_NQR_line_MHz": 8.59}}}, "ground_state": {"method": "r²SCAN+rVV10", "program": "dft", "energy_above_hull_meV_per_atom": 64, "magnetic_order": "none"}, "notes_on_the_results": {"notes": ["By Löwdin's projections, Bi's p orbital along the axis of Vzz holds 1.36 electrons, and the two across it 1.36 each on average. These counts move charge from anions to cations, so they compare only between sites with like neighbours, and to about 0.03 electron. In our tests an imbalance of under 0.2 electron followed the gradient poorly."]}, "run_times": {"this_property": ["r²SCAN+rVV10 single point with electric field gradients (5 atoms, 288 k-points, 800 eV cutoff): 25 s on 4 vCPUs (AMD EPYC).", "r²SCAN+rVV10 single point (5 atoms, 288 k-points): 15 s on 4 vCPUs (AMD EPYC).", "Together these used 2.7 vCPU-minutes."]}}